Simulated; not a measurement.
{"formula": "Tl2ErBr5", "space_group": "C2/c", "property": "relaxed structure and formation energy", "method": {"name": "r²SCAN+rVV10", "program": "our DFT code"}, "notes": ["A learned potential took the relaxation's first steps, and DFT finished it. No distortion of lower symmetry was looked for, except any that an order of spins or orbitals brings, so the crystal may be unstable against one.", "The values with spin–orbit coupling rest on a further run, with no atom moved. All the others leave it out. In our tests on six compounds, our DFT code and VASP differed by 0.01 eV per atom on average in the coupling's effect on the formation energy.", "The hull is built from a list of measured and predicted phases of these elements, in the same method. Most of those were relaxed by a learned potential and then loosely by DFT, which in a few left the potential's cell as it was.", "A label such as Br1 counts that element's sites, in the structure's order.", "Our list of phases has no other structure of this formula, so none was compared.", "Er is calculated as trivalent, with its 4f electrons held in the core, so their moment and levels are left out. Its PAW file is pslibrary's, regenerated with an added f projector that was set by agreement with VASP.", "Holding 4f in the core leaves false steps in formation energy from one lanthanide to the next. The energy above the hull mostly cancels these steps. A frozen 4f shell overstates the lanthanides' contraction. In our r²SCAN tests against measured cells, insulators' volumes were typically 2% too large with Pr or Nd and 1 to 2% too small with Dy to Tm, against 0.5% too large with Y, La or Lu.", "The gap in r²SCAN+rVV10 is usually too narrow, but the 4f levels that are left out, above all Pr's and Tb's, can really lie inside a wide gap, and make the real one narrower still.", "With spin–orbit coupling a gap in r²SCAN+rVV10 is usually too narrow, so it needn't be nearer the real one than the gap without.", "Its values with spin–orbit coupling are our DFT code's without it, plus the changes that VASP finds in r²SCAN, since our DFT code can't add it with our PAW files that hold 4f electrons in the core."], "caution": "Some of these results are doubtful; see the notes after them.", "values": {"formation_energy_eV_per_atom": -1.537, "energy_above_hull_meV_per_atom": 9, "band_gap_eV": 3.55, "gap_is_direct": false, "least_direct_gap_eV": 3.6, "density_g_per_cm3": 6.13, "volume_Å3_per_atom": 33.06, "magnetic_order_without_4f_moments": "none", "formation_energy_with_spin_orbit_eV_per_atom": -1.498, "band_gap_with_spin_orbit_eV": 3.35, "least_direct_gap_with_spin_orbit_eV": 3.39, "dimensions_of_bonding": 3, "is_polar": false, "nearest_neighbours_Å": {"Er–Br": 2.71, "Tl–Br": 3.16}, "neighbours": {"Tl": "6 Br at 3.16 to 3.53 Å [1 more Br at 3.92 Å]", "Er": "6 Br (2 at 2.71, 2 at 2.76 and 2 at 2.82 Å) [ErBr₆ octahedron]", "Br1": "2 Er at 2.82 Å (129° apart) and 2 Tl at 3.46 Å", "Br2": "1 Er at 2.71 Å and 2 Tl at 3.22 and 3.29 Å", "Br3": "1 Er at 2.76 Å and 3 Tl (1 at 3.16, 1 at 3.38 and 1 at 3.53 Å)"}, "shortest_distances_of_other_pairs_Å": {"Tl–Tl": 3.99}, "lowest_mixture_of_other_formulas": [{"formula": "Tl3ErBr6", "space_group": "P2_1/c", "share_of_atoms": 0.833, "formation_energy_eV_per_atom": -1.43, "structure_is_from": "OQMD"}, {"formula": "ErBr3", "space_group": "C2/m", "share_of_atoms": 0.167, "formation_energy_eV_per_atom": -2.126, "structure_is_by_analogy": true}], "energy_above_that_mixture_meV_per_atom": 9}, "structure": {"cell": {"a": 17.321, "b": 7.09, "c": 10.155, "beta": 121.98}, "sites": [["Tl", "8f", 0.1765, 0.5333, 0.5002], ["Er", "4a", 0, 0, 0], ["Br", "4e", 0, 0.8284, 0.25], ["Br", "8f", 0.0673, 0.3275, 0.1585], ["Br", "8f", 0.176, 0.1219, 0.6188]], "relaxed_in": "r²SCAN+rVV10", "before_relaxation": {"source": "a calculated one from the Alexandria database", "space_group": "C2/c", "cell": {"a": 17.291, "b": 7.951, "c": 10.453, "beta": 122.57}, "sites": [["Tl", "8f", 0.156, 0.4717, 0.497], ["Er", "4a", 0, 0, 0], ["Br", "4e", 0, 0.8536, 0.25], ["Br", "8f", 0.0555, 0.3102, 0.1378], ["Br", "8f", 0.1821, 0.0942, 0.6296]]}}, "notes_on_the_results": {"notes": ["The crystal's relaxation moved far from the starting structure.", "Through its 6 Br, Tl shares edges with 3 Tl and 1 Er, and corners with 3 Tl (Tl–Br–Tl 106 to 117°) and 5 Er. Through its 6 Br, Er shares edges with 2 Tl, and corners with 10 Tl and 2 Er (Er–Br–Er 129°).", "The formation energy is relative to hcp Tl, hcp Er (taken without spin, though weak 5d moments would lower that metal by about 20 meV per atom in r²SCAN with 4f frozen) and solid Br₂.", "No moments survive from a start with parallel spins.", "The band gap is indirect, from a point near k = (0.68, 0, −0.26) to the zone-boundary point k = (0.5, 0.5, 0). The least direct gap lies at the zone-boundary point k = (0.5, 0.5, 0). Here k is in the reciprocal axes of the conventional cell.", "In VASP's r²SCAN, the gap with spin–orbit coupling is 3.41 eV, against 3.61 eV without it. Its band edges weren't searched for again with spin–orbit coupling, so its gap with that may be too wide."], "on_the_method": {"known_error": "On compounds with a large volume per atom in our tests, it missed measured formation enthalpies by 0.06 eV per atom and volumes by 1.7% on average. Its competing phases and elements may have used any of our builds. Put on one zero, their energies agreed within 0.13 meV per atom in nine of ten, but about one magnetic run in fifty ended in another state."}}, "run_times": {"relaxation_and_ground_state": ["The learned potential PET-OMat, first guess at the structure, which DFT may not use (16 atoms): 9 s on 4 vCPUs (AMD EPYC).", "Our DFT code, r²SCAN+rVV10 single point (16 atoms, 24 k-points, spin-polarised): 12 s on 16 vCPUs (Intel Xeon).", "Our DFT code, r²SCAN+rVV10 relaxation, 3 runs (16 atoms): from 6 s (24 k-points, 2 steps) to 27 s (24 k-points, 10 steps) on 16 vCPUs, summing to 40 s.", "Our DFT code, r²SCAN+rVV10 single point with band energies, 3 runs (16 atoms, 24 k-points): from 5 s (bands at 48 k-points) to 10 s (bands at 11 k-points) on 16 vCPUs, summing to 20 s."]}}